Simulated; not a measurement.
{"formula": "AgSnTeO6", "space_group": "C2/c", "property": "electric field gradients and quadrupole couplings", "method": {"name": "r²SCAN", "program": "dft", "known_error": "In our tests on 74 crystals, none a known magnet or with a U, 83 quadrupole couplings lay typically 10% from the measured ones, but small ones can be far off, and in four salts with nearly degenerate d orbitals Fe's Mössbauer splittings were mostly 1.6 to 3 times too large."}, "notes": ["The gradients are for atoms at rest. Vzz is the tensor's principal value of largest size. A coupling is the size of eQVzz/h, for the isotope's tabulated quadrupole moment Q (Stone, IAEA, INDC(NDS)-0833, 2021). A site's number counts its element's sites in the structure's order.", "Spin–orbit coupling is left out, which can move the gradients at and beside Sn and Te. In our tests it moved some heavy elements' by next to nothing, and Bi's in Bi₂Se₃ by over half.", "The gradients are those of the magnetic state, whose order, uneven filling of the orbitals or slight distortion can give a site a gradient or an asymmetry that the structure's symmetry forbids. Where it makes a site's atoms differ, the largest is given. An NQR line leaves out the hyperfine field of that order, which would split it.", "The remaining notes are on the crystal's structure and ground state.", "r²SCAN can choose the wrong magnetic order, or give one to a crystal that really has none."], "caution": "Some of these results are doubtful; see the notes after them.", "structure": {"cell": {"a": 5.2, "b": 9.409, "c": 9.543, "beta": 91.58}, "sites": [["Ag", "4a", 0, 0, 0], ["Sn", "4e", 0, 0.3049, 0.25], ["Te", "4e", 0, 0.6352, 0.25], ["O", "8f", 0.1466, 0.4796, 0.36], ["O", "8f", 0.1772, 0.2248, 0.8605], ["O", "8f", 0.1978, 0.149, 0.3668]], "relaxed_in": "r²SCAN", "starting_structure": "a calculated one from the Alexandria database"}, "values": {"sites": {"Ag": {"Vzz_1e21_V_per_m2": -12.1, "asymmetry": 0.32}, "Sn": {"Vzz_1e21_V_per_m2": 10.2, "asymmetry": 0.85}, "Te": {"Vzz_1e21_V_per_m2": 7.25, "asymmetry": 0.19}, "O1": {"Vzz_1e21_V_per_m2": -12.2, "asymmetry": 0.54, "Vzz_axis": "at 86° to its shortest bond (to Te)", "isotope": "17O", "quadrupole_coupling_size_MHz": 7.58, "highest_NQR_line_MHz": 2.16}, "O2": {"Vzz_1e21_V_per_m2": -10.9, "asymmetry": 0.98, "isotope": "17O", "quadrupole_coupling_size_MHz": 6.74, "highest_NQR_line_MHz": 1.79}, "O3": {"Vzz_1e21_V_per_m2": -12.1, "asymmetry": 0.65, "Vzz_axis": "at 85° to its shortest bond (to Te)", "isotope": "17O", "quadrupole_coupling_size_MHz": 7.46, "highest_NQR_line_MHz": 2.09}}}, "ground_state": {"method": "r²SCAN", "program": "dft", "energy_above_hull_meV_per_atom": 40, "magnetic_order": "antiferromagnetic"}, "notes_on_the_results": {"notes": ["By Löwdin's projections, O1's p orbital along the axis of Vzz holds 1.88 electrons, and the two across it 1.58 each on average; O2's p orbital along the axis of Vzz holds 1.86 electrons, and the two across it 1.59 each on average; O3's p orbital along the axis of Vzz holds 1.88 electrons, and the two across it 1.58 each on average. These counts move charge from anions to cations, so they compare only between sites with like neighbours, and to about 0.03 electron. In our tests such counts followed large changes of a gradient, but not always those of about 10%.", "Where the asymmetry is near 1, Vzz's sign and axis say little.", "The remaining notes are on the crystal's structure and ground state.", "The crystal's relaxation began in space group P-31c with 18 atoms in the primitive cell, and didn't keep that symmetry.", "Against the structure on which the magnetic orders were first compared, the lowest one's relaxation strains the crystal by up to 2.6% and shifts atoms by up to 0.35 Å.", "Without a U, the gap in r²SCAN of a compound with moments on an open d shell can be several times too narrow."]}, "run_times": {"this_property": ["r²SCAN single point with electric field gradients (36 atoms, 384 k-points, spin-polarised): 16 min on 16 vCPUs (AMD EPYC).", "r²SCAN single point (36 atoms, 384 k-points, spin-polarised): 24 min on 16 vCPUs (AMD EPYC).", "Together these used 11 vCPU-hours."]}}